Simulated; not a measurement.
{"formula": "Hf4NbC4", "space_group": "I4/m", "property": "electric field gradients and quadrupole couplings", "method": {"name": "r²SCAN", "program": "dft", "known_error": "In our tests on 74 crystals, 83 quadrupole couplings of various elements lay typically 10% from the measured ones, and within 25% four times in five, though small ones can be far off."}, "notes": ["The gradients are for atoms at rest. Vzz is the tensor's principal value of largest size. A coupling is the size of eQVzz/h, for the isotope's tabulated quadrupole moment Q (Stone, IAEA, INDC(NDS)-0833, 2021).", "Spin–orbit coupling is left out, which can move the gradients at and beside Hf. In our tests it moved some heavy elements' by next to nothing, and Bi's in Bi₂Se₃ by over half."], "caution": "Some of these results are doubtful; see the notes after them.", "values": {"sites": {"Hf": {"Vzz_1e21_V_per_m2": 13.8, "asymmetry": 0.11, "isotope": "177Hf", "quadrupole_coupling_size_MHz": 1124, "highest_NQR_line_MHz": 241}, "Nb": {"Vzz_1e21_V_per_m2": 20.5, "asymmetry": 0.0, "Vzz_axis": "along c", "isotope": "93Nb", "quadrupole_coupling_size_MHz": 158, "highest_NQR_line_MHz": 26.4}, "C": {"Vzz_1e21_V_per_m2": -0.93, "asymmetry": 0.17}}}, "structure": {"cell": {"a": 7.261, "c": 4.625}, "sites": [["Hf", "8h", 0.1907, 0.3912, 0], ["Nb", "2a", 0, 0, 0], ["C", "8h", 0.0963, 0.7048, 0]], "relaxed_in": "r²SCAN", "starting_structure": "a calculated one from the Alexandria database"}, "ground_state": {"method": "r²SCAN", "program": "dft", "energy_above_hull_meV_per_atom": 70, "magnetic_order": "none"}, "notes_on_the_results": {"notes": ["By Löwdin's projections, Nb's d orbitals hold 3.97 electrons, and dxy + dx²−y² − (dxz + dyz)/2 − dz² is −0.08, with z along the axis of Vzz. These counts move charge from anions to cations, so they compare only between sites with like neighbours, and to about 0.03 electron. A positive imbalance makes Vzz more positive, but uneven p orbitals, which aren't counted, often outweigh it.", "At Hf and C, a coarser mesh of k-points may change the gradient by up to a quarter, or by 0.04 × 10²¹ V/m² where it is small."]}, "run_times": {"this_property": ["r²SCAN single point with electric field gradients, 2 runs (9 atoms): 15 s (2,048 k-points) and 18 s (3,072 k-points) on 16 vCPUs (AMD EPYC).", "r²SCAN single point (9 atoms, 768 k-points): 28 s on 4 vCPUs (AMD EPYC).", "Together these used 11 vCPU-minutes."]}}